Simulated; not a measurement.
{"formula": "NaAg2RhF6", "space_group": "R-3", "property": "refractive index and optical absorption", "method": {"name": "r²SCAN by independent particles, moved to HSE06's gap, without excitons, local fields, phonons or spin–orbit coupling", "program": "dft", "known_error": "In our tests on 54 crystals with direct gaps over 1.2 eV, it missed the refractive index measured below the gap by 3% on average, while Abbe numbers were about a quarter too high, and absorption near the edge was often only half the measured."}, "notes": ["If this gap lies between the filled and the empty d levels of Rh, excitations within that shell can absorb light far below it.", "The onsets share the error of HSE06's gap. In our tests on 13 compounds of Ru, Rh or Os without moments, to which it gave under 2.3 eV, HSE06's gap was always wider than the measured one, by 0.35 eV on average.", "The remaining notes are on the crystal's structure and ground state.", "r²SCAN puts Cu's and Ag's filled d levels too high, so such a compound's gap is typically 1 to 2 eV too narrow, and can close."], "values": {"refractive_index_at_long_wavelengths": 1.68, "electronic_permittivity": 2.81, "refractive_index_at_589_nm": 1.7, "refractive_index_at_589_nm_by_polarisation": {"across c": 1.71, "along c": 1.69}, "birefringence_at_long_wavelengths": 0.015, "birefringence_at_589_nm": 0.018, "abbe_number": 41, "onset_of_direct_absorption_at_1_per_μm_eV": 4.35, "onset_above_band_gap_eV": 0.57, "onset_of_direct_absorption_at_10_per_μm_eV": 5.25, "direct_absorption_at_589_nm_per_μm": 0, "efficiency_of_an_ideal_solar_cell_0.5_μm_thick_by_direct_absorption_percent": 0.0}, "structure": {"cell": {"a": 5.836, "c": 13.632}, "sites": [["Na", "3a", 0, 0, 0], ["Ag", "6c", 0, 0, 0.2528], ["Rh", "3b", 0, 0, 0.5], ["F", "18f", 0.0271, 0.4173, 0.2476]], "relaxed_in": "r²SCAN", "starting_structure": "a calculated one from the Alexandria database"}, "ground_state": {"method": "r²SCAN", "program": "dft", "energy_above_hull_meV_per_atom": 0, "magnetic_order": "none"}, "notes_on_the_results": {"notes": ["Every transition is moved up by 1.71 eV, which makes the least direct gap 4.02 eV, as in HSE06. The band gap in HSE06 is 3.79 eV, and without phonons nothing is absorbed between the two.", "The transition across r²SCAN's least direct gap, at Γ, is forbidden or nearly so: its Kane energy 2|p|²/m is under 0.01 eV. No transition at that point up to 3.0 eV higher has a mean Kane energy of 1 eV.", "Direct absorption that is under 1 per μm, but can still matter in a thick piece, begins at the least direct gap of 4.02 eV.", "The polarisations' onsets lie close together: their spread, from where one reaches 1 per μm to where all do, is 0.04 eV.", "Up to 11 eV, the mean ε₂, smoothed by 0.1 eV, has peaks of 0.46 at 4.6 eV, 1.4 at 5.5 eV, 4.4 at 8.4 eV and 5.6 at 9.4 eV."]}, "run_times": {"this_property": ["HSE06 single point (10 atoms, 4×4×4 k-mesh): 5 s on 16 vCPUs (AMD EPYC).", "r²SCAN single point with independent-particle optics (10 atoms, 5×5×5 k-mesh, 88 bands, k·p interpolation between the k-points): 21 s on 4 vCPUs (Intel Xeon).", "r²SCAN single point with independent-particle optics (10 atoms, 5×5×5 k-mesh, 1 k-point for the optics, 20 empty bands): 7 s on 4 vCPUs (Intel Xeon).", "Together these used 3.2 vCPU-minutes."]}}